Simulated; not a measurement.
{"formula": "InAl3N4", "space_group": "Cm", "property": "vacancy", "of": {"defect": "Al vacancy", "site": ["Al", "2a", 0.7546, 0, 0.0932], "charge": 0}, "method": {"name": "r²SCAN supercell, relaxed in a fixed cell", "program": "dft", "known_error": "In 25 pure metals the vacancy's energy was 0.3 eV from the measured one on average and up to 1.1 eV off, and five vacancies other than O's in compounds with a gap were 0.2 to 1.1 eV too low; no alloy or metallic compound was checked, and of magnetic compounds only two oxides, whose O vacancies were 0.3 and 0.9 eV too high."}, "notes": ["It is in a supercell of 80 atoms that repeats every 10.0 Å.", "In the compound the chemical potential of Al is at most its element's, and wherever it is lower, the vacancy costs less by as much.", "Only the neutral defect was calculated, though in a crystal with a gap a charged one may cost less.", "An element's sites are numbered in the order in which the structure lists them.", "The remaining notes are on the crystal's structure and ground state.", "The gap in r²SCAN is typically 20 to 30% too narrow, by our tests."], "caution": "Some of these results are doubtful; see the notes after them.", "structure": {"cell": {"a": 11.774, "b": 3.202, "c": 5.575, "beta": 117.84}, "sites": [["In", "2a", 0, 0, 0], ["Al", "2a", 0.2443, 0, 0.5813], ["Al", "2a", 0.4968, 0, 0.5036], ["Al", "2a", 0.7546, 0, 0.0932], ["N", "2a", 0.2037, 0, 0.2049], ["N", "2a", 0.4232, 0, 0.734], ["N", "2a", 0.6861, 0, 0.6944], ["N", "2a", 0.9375, 0, 0.2983]], "relaxed_in": "r²SCAN", "starting_structure": "an ordered model of a disordered alloy, made by putting other elements into a structure from the Materials Project or the Crystallography Open Database and relaxing it with the learned potential PET-OMat"}, "values": {"formation_energy_with_its_atom_put_in_its_element_eV": 9.0, "the_same_with_no_atom_moved_eV": 10.26, "element_as": "fcc Al (space group Fm-3m)", "change_of_net_moment_muB": 3.0}, "ground_state": {"method": "r²SCAN", "program": "dft", "energy_above_hull_meV_per_atom": 85, "magnetic_order": "none"}, "notes_on_the_results": {"notes": ["Of the sites that DFT relaxed, the cheapest is Al3.", "Relaxing moves the nearest atoms: 4 N by 0.27 to 0.39 Å outwards.", "The crystal's gap in r²SCAN is 2.75 eV, and the vacancy leaves 3.0 empty states in it, about 0.9 eV above the valence band. Its filled levels lie up to about 0.2 eV above the valence band.", "Many real oxides, nitrides and halides trap a hole on one or two anions beside a cation's vacancy, and a functional without exact exchange tends to spread it. So such a vacancy's empty levels may lie much deeper in the gap, and nothing here shows that it is a shallow acceptor.", "A learned potential (PET-OMat) gave DFT its first guesses. It also pushed the atoms around this vacancy to look for other minima, and the lowest that it reached in that way led DFT to a higher form. From the undistorted crystal, DFT reached the same energy. 12 further starting structures for DFT had a new bond between two of the vacancy's anions. Those gave no clearly lower form. Also relaxed: Al1 from its first guess, 0.04 eV higher (its largest move is N's 0.36 Å); Al1 from a pushed guess, 0.18 eV higher (its largest move is N's 2.09 Å, its shortest new contact is N–N at 1.21 Å and its highest filled level lies about 1.2 eV above the valence band); Al3 from a pushed guess, 0.32 eV higher (its largest move is Al's 0.97 Å and its shortest new contact is Al–N at 1.97 Å); Al2 from a pushed guess, 0.33 eV higher; Al2 from its first guess, 0.39 eV higher; Al2 from a starting structure with bonded anions, 0.47 eV higher; Al2 from a starting structure with bonded anions, 1.52 eV higher; Al3 from a starting structure with bonded anions, 1.79 eV higher; Al2 from a starting structure with bonded anions, 2.02 eV higher; Al3 from a starting structure with bonded anions, 2.04 eV higher; Al1 from a starting structure with bonded anions, 2.44 eV higher; Al2 from a starting structure with bonded anions, 2.59 eV higher; and 1 more."]}, "run_times": {"this_property": ["The learned potential PET-OMat, relaxations of a supercell with a vacancy (79 atoms, 3 defect positions): 74 s on 16 vCPUs (AMD EPYC).", "r²SCAN relaxation in a fixed cell, 43 runs (9 k-points): from 22 s (79 atoms, 4 steps) to 1.8 min (79 atoms, spin-polarised, 9 steps) on 16 vCPUs (AMD EPYC), summing to 38 min.", "r²SCAN single point, 60 runs (79 atoms, spin-polarised): from 18 s (9 k-points) to 69 s (3×3×3 k-mesh) on 16 vCPUs (AMD EPYC), summing to 38 min.", "r²SCAN single point, 2 runs (8 atoms): 7 s (90 k-points) and 12 s (270 k-points) on 4 vCPUs (AMD EPYC).", "Together these used 21 vCPU-hours.", "Its runs, timed or not, include those on the perfect crystal, but not any shared ones behind its element's energy."]}}